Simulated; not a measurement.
{"material": "amorphous SiO₂/largely crystalline HfO₂ with an oxide layer of 75% Li and 25% Pb", "family": "dipole layers between amorphous silica and largely crystalline hafnia", "design": {"dopant": "Li", "codopant": "Pb", "share": 25}, "added_cations_1e14_per_cm2": {"Li": 5.44, "Pb": 1.81}, "method": "Learned potentials made this structure. NEP89 quenched the two films, and PET-MAD relaxed them, and then, with every mass set to 25 u, melted the middle of the stack at 5000 K, held it at 3200 K for 4.5 ps, cooled it to 1400 K in 9 ps and then to 100 K, and relaxed it. r²SCAN at 500 eV (PAW, Γ point, dipole correction) then relaxed it for up to 12 steps, towards 0.12 eV/Å. Atoms tagged 0 stayed where the potentials put them, and those tagged 2 moved as one body. The undoped stacks' and crystalline oxides' values were calculated beforehand in the DFT code, with the same PAW files. A threshold shift is the vacuum step of a blank, which is the same stack with a layer of HfO₂, less this stack's.", "check_against_measurements": "This method missed its check: for six elements, differences between mean shifts were 0.32 V off, where 0.25 was allowed and predicting no change gives 0.44. That supports a large change's direction, and not its size. The other quantities are unchecked. No measured shift was compared for Li. No measured shift was compared for Pb.", "limits": "There is no silicon channel, gate metal or fixed charge, and the layer was put at the interface by hand. The potentials have no explicit long-range electrostatics. PET-MAD's energies favour large dipoles more than r²SCAN's do, so it probably exaggerates differences between layers. The slab's free faces can set its gap. The melt's height is fixed by an assumed volume for each oxide, which the added thickness mostly repeats.", "note": "This is one small glass. Its step scatters from glass to glass by 0.6 to 1.2 V, depending on the layer, so only the mean of many is a prediction. A state's shares are as the DFT code divides it among the atoms, and another division would give other shares.", "zero_of_the_shifts": "The blank only adds HfO₂ to HfO₂, which should shift nothing, yet its vacuum step lies 0.26 ± 0.05 V from that of the stack with no layer, for an unknown cause. So the zero of these shifts is unsure by about that much, and those from the blank were mostly more negative than the measured ones.", "threshold_shift_of_all_cells_V": {"mean": -0.996, "standard_error": 0.079, "cells": 126, "mean_from_the_stack_with_no_layer": -0.726}, "r2SCAN": {"vacuum_step_hafnia_less_silica_eV": 0.613, "slab_gap_eV": 3.617, "highest_filled_state_shares": {"Si": 0.0, "O": 0.95, "Hf": 0.04, "Li": 0.0, "Pb": 0.0}, "lowest_empty_state_shares": {"Si": 0.31, "O": 0.66, "Hf": 0.0, "Li": 0.03, "Pb": 0.0}, "threshold_shift_V": -1.854, "largest_force_left_eV_per_angstrom": 0.09, "dopants": {"Li": {"effective_coordination_number": 3.12, "oxygen_bond_angstrom": 1.943, "share_of_its_oxygens_on_Si": 0.58, "share_of_its_oxygens_on_Hf": 0.63}, "Pb": {"effective_coordination_number": 3.12, "oxygen_bond_angstrom": 2.309, "share_of_its_oxygens_on_Si": 0.0, "share_of_its_oxygens_on_Hf": 1.0}}, "Si_O_Si_bridges": 42, "oxygens_on_one_Si": 12, "O_O_bonds": 0}, "structure_from_the_learned_potentials": {"cell_angstrom": [10.5, 10.5, 28.0], "elements": "Si Si O O O O Si Si O Si Si Si O O Si O O O O O Si Si Si O Si Si O O Si Si O Si O O O O O Si Si O O O O O O O O O O O Si O Si O O O Si O O O Si O O O O O O O O Si Si O O O O O Hf Hf Hf O O O Hf O O O O O Hf O Hf O Hf O O O O Hf O O Hf O Hf Hf Hf O O Hf Hf O Hf O O O O O Hf O O O O O Hf Hf Hf O Hf O Hf O O O O O O Hf O O O O O Hf O Hf O Li O O O Pb Pb Li Li Li O Li Li", "tags": "1110111010001000001010101001111100010000111001100100101001011110011001011121111112121222212121211222122211121122221211122121211222111122222211211111111111111", "positions_angstrom": [[2.92, 10.336, 12.5], [8.221, 0.96, 9.201], [1.872, 5.738, 9.55], [2.651, 1.291, 7.187], [2.97, 8.96, 13.394], [0.344, 3.37, 13.139], [3.603, 7.453, 13.68], [8.625, 1.405, 6.078], [5.808, 4.84, 13.971], [2.862, 2.906, 7.118], [1.826, 6.92, 8.471], [10.411, 3.842, 6.028], [5.994, 6.979, 11.458], [6.499, 3.457, 7.351], [7.624, 4.631, 7.395], [4.256, 3.054, 6.196], [7.015, 5.874, 6.571], [8.949, 10.359, 5.655], [8.321, 4.119, 13.566], [7.37, 8.236, 5.53], [8.41, 9.318, 11.148], [3.783, 0.12, 7.225], [2.991, 4.549, 9.89], [3.461, 9.398, 6.194], [9.43, 7.489, 13.376], [7.291, 8.768, 8.736], [8.755, 1.414, 7.721], [10.085, 5.994, 12.997], [9.669, 4.427, 12.709], [7.917, 3.968, 10.315], [7.226, 10.118, 11.825], [4.548, 6.695, 11.015], [2.096, 7.242, 5.325], [6.136, 8.044, 7.846], [7.091, 1.838, 5.592], [3.436, 6.548, 12.31], [9.135, 4.276, 6.941], [0.604, 6.722, 5.812], [6.324, 7.329, 6.382], [3.176, 3.6, 8.576], [10.428, 1.038, 14.531], [10.314, 8.336, 14.403], [7.878, 2.354, 9.933], [7.843, 4.937, 8.959], [9.776, 2.42, 5.446], [7.885, 8.185, 10.089], [2.366, 9.99, 11.001], [1.421, 3.504, 6.611], [3.222, 7.095, 7.647], [9.312, 4.271, 11.116], [3.409, 7.758, 6.169], [8.639, 8.682, 7.777], [6.765, 3.864, 13.098], [4.869, 7.239, 5.66], [1.544, 8.423, 9.11], [10.0, 7.893, 5.547], [8.78, 8.806, 6.128], [3.885, 7.959, 10.226], [7.026, 10.352, 8.984], [6.758, 4.124, 11.469], [1.024, 2.047, 13.933], [1.948, 1.095, 12.92], [2.631, 3.781, 11.224], [5.224, 0.85, 7.0], [3.758, 9.966, 8.686], [2.05, 2.674, 14.992], [4.371, 5.386, 10.068], [0.204, 5.249, 5.191], [0.657, 6.54, 7.429], [2.929, 9.124, 9.776], [5.748, 2.313, 6.479], [9.224, 10.462, 10.132], [5.346, 9.946, 14.781], [6.115, 2.662, 19.209], [7.979, 2.605, 22.803], [6.38, 2.353, 13.443], [6.205, 0.422, 13.313], [2.176, 2.931, 16.994], [10.367, 7.915, 18.68], [0.258, 9.004, 16.961], [8.616, 3.722, 18.066], [2.729, 6.11, 22.797], [5.018, 7.692, 18.665], [10.42, 2.608, 22.746], [1.655, 0.945, 17.128], [7.981, 6.104, 22.798], [2.722, 9.609, 22.801], [10.374, 7.86, 20.789], [9.125, 7.857, 22.376], [6.31, 9.53, 19.203], [6.538, 9.605, 21.276], [7.864, 10.119, 14.441], [9.126, 0.854, 22.378], [9.228, 9.616, 19.155], [7.651, 4.352, 20.986], [6.283, 6.094, 19.179], [3.638, 4.43, 16.663], [3.872, 0.856, 22.376], [5.124, 0.855, 20.791], [7.654, 0.852, 20.99], [10.224, 4.603, 18.654], [5.125, 7.854, 20.789], [3.872, 7.858, 22.373], [3.875, 4.357, 22.378], [4.936, 0.926, 18.702], [6.321, 0.908, 17.276], [1.091, 6.27, 19.148], [1.289, 6.11, 21.27], [9.648, 9.931, 15.426], [0.924, 4.437, 17.095], [6.539, 6.104, 21.275], [7.652, 7.856, 20.988], [5.124, 4.355, 20.793], [10.376, 0.856, 20.79], [0.876, 2.592, 19.027], [10.421, 6.109, 22.743], [7.757, 10.128, 17.966], [3.737, 2.507, 18.321], [3.82, 6.171, 18.536], [2.402, 7.86, 20.982], [2.404, 0.859, 20.985], [9.21, 6.377, 18.248], [6.538, 2.602, 21.276], [6.632, 8.492, 15.151], [1.286, 9.609, 21.271], [6.139, 4.635, 16.936], [0.25, 0.636, 18.591], [10.416, 9.609, 22.745], [1.289, 2.608, 21.273], [2.727, 2.609, 22.802], [1.308, 9.553, 19.219], [5.192, 7.408, 14.085], [5.608, 7.37, 16.643], [4.031, 9.568, 18.207], [5.163, 9.605, 22.744], [9.126, 4.353, 22.373], [5.169, 2.605, 22.75], [5.171, 6.109, 22.749], [7.974, 9.605, 22.809], [2.403, 4.358, 20.986], [9.227, 0.821, 17.134], [4.865, 5.653, 15.63], [10.375, 4.354, 20.788], [4.979, 4.341, 18.574], [9.437, 8.462, 12.03], [10.23, 9.095, 9.059], [8.044, 8.78, 16.612], [4.365, 0.545, 12.37], [3.045, 6.581, 14.925], [7.674, 2.77, 16.405], [2.558, 9.486, 16.49], [3.382, 2.299, 11.934], [2.248, 5.78, 17.591], [7.597, 5.548, 17.932], [7.913, 7.316, 13.958], [2.199, 4.99, 12.589], [6.49, 6.52, 13.039]]}, "structure_after_r2SCAN": {"cell_angstrom": [10.5, 10.5, 28.0], "elements": "Si Si O O O O Si Si O Si Si Si O O Si O O O O O Si Si Si O Si Si O O Si Si O Si O O O O O Si Si O O O O O O O O O O O Si O Si O O O Si O O O Si O O O O O O O O Si Si O O O O O Hf Hf Hf O O O Hf O O O O O Hf O Hf O Hf O O O O Hf O O Hf O Hf Hf Hf O O Hf Hf O Hf O O O O O Hf O O O O O Hf Hf Hf O Hf O Hf O O O O O O Hf O O O O O Hf O Hf O Li O O O Pb Pb Li Li Li O Li Li", "tags": "1110111010001000001010101001111100010000111001100100101001011110011001011121111112121222212121211222122211121122221211122121211222111122222211211111111111111", "positions_angstrom": [[3.12, 10.486, 12.432], [8.225, 0.969, 9.202], [1.887, 5.732, 9.538], [2.651, 1.291, 7.187], [3.172, 9.11, 13.319], [0.535, 3.524, 13.064], [3.806, 7.624, 13.669], [8.625, 1.405, 6.078], [6.016, 5.059, 13.954], [2.862, 2.906, 7.118], [1.826, 6.92, 8.471], [10.411, 3.842, 6.028], [6.079, 7.048, 11.329], [6.499, 3.457, 7.351], [7.624, 4.631, 7.395], [4.256, 3.054, 6.196], [7.015, 5.874, 6.571], [8.949, 10.359, 5.655], [8.494, 4.233, 13.507], [7.37, 8.236, 5.53], [8.5, 9.364, 11.114], [3.783, 0.12, 7.225], [3.041, 4.58, 9.886], [3.461, 9.398, 6.194], [9.617, 7.615, 13.3], [7.291, 8.768, 8.736], [8.755, 1.414, 7.721], [10.239, 6.114, 12.894], [9.829, 4.54, 12.634], [7.991, 3.995, 10.317], [7.321, 10.158, 11.79], [4.609, 6.736, 10.999], [2.096, 7.242, 5.325], [6.136, 8.044, 7.846], [7.091, 1.838, 5.592], [3.597, 6.609, 12.367], [9.135, 4.276, 6.941], [0.604, 6.722, 5.812], [6.324, 7.329, 6.382], [3.176, 3.6, 8.576], [10.716, 1.2, 14.456], [10.493, 8.484, 14.314], [7.907, 2.376, 9.935], [7.843, 4.937, 8.959], [9.776, 2.42, 5.446], [7.972, 8.216, 10.066], [2.441, 10.1, 10.988], [1.421, 3.504, 6.611], [3.222, 7.095, 7.647], [9.419, 4.308, 11.055], [3.409, 7.758, 6.169], [8.639, 8.682, 7.777], [6.916, 4.021, 13.113], [4.869, 7.239, 5.66], [1.55, 8.426, 9.123], [10.0, 7.893, 5.547], [8.78, 8.806, 6.128], [3.863, 7.976, 10.245], [7.026, 10.352, 8.984], [6.857, 4.207, 11.472], [1.281, 2.248, 13.884], [2.243, 1.294, 12.904], [2.763, 3.837, 11.25], [5.224, 0.85, 7.0], [3.758, 9.966, 8.686], [2.27, 2.973, 14.918], [4.404, 5.446, 10.023], [0.204, 5.249, 5.191], [0.657, 6.54, 7.429], [2.928, 9.15, 9.795], [5.748, 2.313, 6.479], [9.277, 10.5, 10.075], [5.563, 10.151, 14.744], [6.408, 3.049, 19.144], [8.282, 3.012, 22.746], [6.469, 2.533, 13.481], [6.4, 0.6, 13.278], [2.435, 3.282, 16.951], [10.654, 8.274, 18.628], [0.559, 9.271, 16.851], [8.943, 4.055, 18.026], [3.032, 6.516, 22.74], [5.296, 8.046, 18.62], [10.723, 3.014, 22.689], [1.91, 1.295, 17.07], [8.284, 6.51, 22.741], [3.025, 10.015, 22.743], [10.677, 8.267, 20.732], [9.428, 8.263, 22.318], [6.601, 9.926, 19.139], [6.841, 10.011, 21.218], [8.096, 10.33, 14.324], [9.429, 1.26, 22.321], [9.5, 10.001, 19.068], [7.954, 4.758, 20.929], [6.568, 6.486, 19.123], [3.919, 4.714, 16.614], [4.175, 1.263, 22.319], [5.427, 1.262, 20.734], [7.956, 1.259, 20.933], [10.534, 4.985, 18.6], [5.428, 8.261, 20.732], [4.175, 8.264, 22.316], [4.178, 4.764, 22.32], [5.239, 1.287, 18.658], [6.623, 1.287, 17.217], [1.397, 6.666, 19.068], [1.592, 6.516, 21.213], [9.9, 10.113, 15.343], [1.206, 4.808, 17.016], [6.842, 6.51, 21.218], [7.955, 8.263, 20.931], [5.427, 4.762, 20.736], [10.679, 1.263, 20.733], [1.18, 2.989, 18.946], [10.724, 6.515, 22.686], [8.031, 10.452, 17.857], [4.013, 2.839, 18.279], [4.106, 6.534, 18.424], [2.705, 8.267, 20.924], [2.706, 1.266, 20.927], [9.485, 6.741, 18.231], [6.84, 3.009, 21.219], [6.882, 8.703, 15.076], [1.589, 10.016, 21.213], [6.429, 4.98, 16.917], [0.504, 1.028, 18.536], [10.719, 10.016, 22.688], [1.592, 3.015, 21.215], [3.03, 3.015, 22.744], [1.572, 9.964, 19.142], [5.411, 7.627, 14.003], [5.882, 7.69, 16.585], [4.322, 9.939, 18.136], [5.466, 10.011, 22.686], [9.428, 4.76, 22.316], [5.472, 3.011, 22.692], [5.474, 6.515, 22.692], [8.277, 10.012, 22.751], [2.706, 4.765, 20.929], [9.506, 1.118, 17.015], [5.14, 5.937, 15.627], [10.678, 4.761, 20.73], [5.252, 4.68, 18.548], [9.613, 8.548, 11.923], [10.208, 9.019, 9.105], [8.3, 9.072, 16.523], [4.585, 0.64, 12.236], [3.283, 6.852, 14.982], [7.964, 3.113, 16.376], [2.858, 9.871, 16.422], [3.694, 2.439, 11.966], [2.516, 6.187, 17.446], [7.896, 5.856, 17.945], [8.096, 7.472, 13.866], [2.382, 5.017, 12.695], [6.649, 6.718, 12.934]]}, "run_times": ["melt and quench of 2 cells with the learned potential PET-MAD, 64 runs (157 atoms): 3,296 to 5,521 s each on 4 vCPUs (AMD EPYC, Intel Xeon).", "r²SCAN relaxation, 126 runs (157 atoms): 100 to 691 s each on 16 vCPUs (AMD EPYC, Intel Xeon).", "HSE06 single point, 4 runs (157 atoms): 333 to 671 s each on 16 vCPUs (AMD EPYC, Intel Xeon)."]}